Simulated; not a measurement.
{"formula": "AgIn2SbTe2", "space_group": "Cmc2_1", "property": "point defect", "of": {"defect": "F on Te's site"}, "method": {"name": "HSE06 supercell at one k-point, with the atoms held where r²SCAN+rVV10 left them after a search in PBEsol, and corrected for its size", "program": "VASP 6.6.1, with our DFT code for the band gap and the permittivities, and pydefect 0.10.1 for the correction"}, "notes": ["Only the nearest neighbours are listed, so longer bonds may be left out.", "The remaining notes are on the crystal's structure and ground state.", "r²SCAN+rVV10 puts Cu's and Ag's filled d levels too high, so such a compound's gap is typically 0.6 to 1.1 eV too narrow, and can close."], "caution": "Some of these results are doubtful; see the notes after them.", "structure": {"cell": {"a": 13.727, "b": 7.895, "c": 7.571}, "sites": [["Ag", "4a", 0, 0.1789, 0], ["In", "8b", 0.154, 0.3202, 0.4859], ["Sb", "4a", 0, 0.1376, 0.3532], ["Te", "8b", 0.168, 0.3369, 0.8666]], "relaxed_in": "r²SCAN+rVV10", "starting_structure": "a calculated one from the Alexandria database"}, "values": {"host_band_gap_eV": 0.47, "stable_charges": [1, -1], "further_charges_may_be_stable": true, "transition_levels": [{"charges": "+1/-1", "above_valence_band_eV": 0.09, "below_conduction_band_eV": 0.38}]}, "ground_state": {"method": "r²SCAN+rVV10", "program": "our DFT code", "energy_above_hull_meV_per_atom": 85, "magnetic_order": "none"}, "notes_on_the_results": {"notes": ["Charges from +1 to −3 were calculated, in a supercell of 48 atoms whose images lie 10.9 Å apart. There, at one mean-value k-point, away from Γ, VASP relaxed 21 defect structures with PBEsol, and then, with r²SCAN+rVV10, the best at each charge that the defect held. A relaxation stops, often at its first step in the second functional, once it is predicted to gain under 4 meV more in the first or 8 meV in the second, and that gain is counted. One that runs out of steps may have up to 50 meV left. The size correction (after Kumagai and Oba) uses a static permittivity of 13.1 to 16.0 by axis, from our DFT code's perturbation theory with r²SCAN. That functional gives this crystal a direct gap of only 0.37 eV, so the permittivity is a rough one, from a coarse k-mesh that avoids the points of high symmetry.", "VASP then ran HSE06 on five of the defect's structures and on the perfect cell, with the atoms held. Those are the states that were stable in r²SCAN or might become so, and the hybrid hasn't tested any other charge. The valence-band top is the perfect cell's highest level, moved by r²SCAN's step from its k-point to the true top, and the gap of 0.5 eV is HSE06's by our DFT code. These values leave out spin–orbit coupling, which narrows the ground state's gap by 0.08 eV.", "As the Fermi level rises through the gap, the defect's charge goes from +1 to −1. (+1/−1) lies 0.09 eV above the valence-band top and 0.38 eV below the conduction-band bottom. It takes more than one electron at once, but there the charge 0 lies 0.03 eV higher by a hydrogen-like estimate, so near that a negative U isn't shown.", "Counting from the valence-band top, the study from r²SCAN+rVV10's energies, in the same gap, has (0/−1) shallow, about 0.068 eV from the valence-band top by a hydrogen-like model.", "At a charge of +1, it has 2 In at 2.18 to 2.22 Å, where Te had 1 Ag at 2.81 Å and 3 In at 2.86 to 2.89 Å (of which 1 Ag is now 4.04 Å away and 1 In is now 4.15 Å away), and lies 1.1 Å off the site. At a charge of −1, it has 3 In at 2.13 to 2.84 Å, where Te had 1 Ag at 2.81 Å and 3 In at 2.86 to 2.89 Å (of which 1 Ag is now 3.94 Å away), and lies 1.3 Å off the site, and one In atom has moved 1.7 Å towards the defect's site.", "A charge of 0 came out stable in r²SCAN, and here its energy is only an estimate, so the level that skips it may be false.", "The level (+1/−1) lies so near the valence-band top that the charge +1 may not be stable."], "on_the_method": {"known_error": "Twenty donors' levels were 0.13 eV from measured ones on average, but the eight deeper than 0.1 eV were 0.3 off and the worst 1.2."}}, "run_times": {"this_property": ["Our DFT code, r²SCAN single point, 2 runs (12 atoms): 17 s (3×3×3 k-mesh) and 32 s (96 k-points) on 4 vCPUs (AMD EPYC).", "Our DFT code, r²SCAN single point with band energies (12 atoms, 72 k-points, bands at 76 k-points): 24 s on 16 vCPUs (AMD EPYC).", "Our DFT code, r²SCAN single point with band energies, 5 runs (12 atoms, 72 k-points): from 34 s (bands at 7 k-points) to 37 s (bands at 10 k-points) on 4 vCPUs (AMD EPYC), summing to 2.9 min.", "Our DFT code, HSE06 single point with band energies, 2 runs (12 atoms, 36 k-points): 3.8 min (bands at 4 k-points) and 5.8 min (bands at 3 k-points) on 16 vCPUs (Intel Xeon).", "Our DFT code, HSE06 single point (12 atoms, 36 k-points): 4.2 min on 16 vCPUs (Intel Xeon).", "Our DFT code, r²SCAN single point with band energies (12 atoms, 60 k-points, bands at 4 k-points): 22 s on 4 vCPUs (Intel Xeon).", "Our DFT code, r²SCAN DFPT permittivity and Born charges with their ground state (12 atoms, 3×3×3 k-mesh): 3.1 min on 16 vCPUs (AMD EPYC).", "Our DFT code, r²SCAN DFPT Γ-point phonons with their ground state (12 atoms, 3×3×3 k-mesh): 54 min on 16 vCPUs (Intel Xeon).", "pydefect, finite-size charge corrections, 24 runs: 2 to 4 s each on 4 vCPUs, summing to 60 s.", "Its runs, timed or not, include those on the perfect crystal, and the semilocal search for the defect's structures."]}}